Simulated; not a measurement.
{"formula": "Si", "crystal": "Si", "space_group": "Fd-3m", "property": "how much a point defect lowers the lattice thermal conductivity", "of": {"defect": "La on Si's site", "site": "8a (0.125, 0.125, 0.125)", "charge": 1, "unpaired_electrons": 0, "masses_amu": {"La": 138.9, "Si": 28.1}, "1e20_per_cm3_as_percent_of_the_atoms": 0.2}, "method": {"programs": "VASP 6.6.1, with our own scripts for the relaxations and force constants", "steps": ["The defect's spin and starting structure were taken from a separate search of ours in VASP, among several structures. By that search's energies in r²SCAN, set against HSE06's band edges, this is its stable charge for Fermi levels from 0 to 0.6 eV above the valence-band top, in a gap of 1.14 eV.", "The aim was to relax it in r²SCAN in supercells of 64 and 216 sites, and in HSE06 and PBEsol in 64, in a uniform background charge, and to take its force constants from moving the nearby atoms by ±0.02 Å, for its scattering of phonons. The runs have a cutoff of 420 eV and one k-point, away from Γ, but for r²SCAN's relaxation in the small supercell, which has 4 symmetric ones."], "sites_in_the_supercells": {"small": 64, "large": 216}}, "no_result": "Its force constants in r²SCAN, in the small supercell, leave one distortion unstable, but relaxing along that gained under 1 meV. So either its well is too flat for these force constants to resolve, or the single k-point has softened it, and no harmonic scattering rates can be given.", "structure": {"host": {"cell_in_Å": {"r²SCAN": {"a": 5.44}, "HSE06": {"a": 5.432}, "PBEsol": {"a": 5.436}}, "sites_in_r²SCAN": [["Si", "8a", 0.125, 0.125, 0.125]], "origin_choice": 2, "starting_structure": "a measured one from the Crystallography Open Database"}}, "notes": ["VASP prints its BRMIX warning once in a charged cell's first, rough run, since that starts from neutral atoms' density. That one is harmless."], "run_times": ["r²SCAN relaxation in VASP, 2 runs (64 atoms): 287 to 538 s each on 32 vCPUs (AMD EPYC).", "r²SCAN relaxation in VASP, 2 runs (64 atoms): 51 to 92 s each on 16 vCPUs (AMD EPYC, Intel Xeon).", "r²SCAN force constants in VASP, 2 runs (64 atoms): 879 to 2,028 s each on 16 vCPUs (AMD EPYC, Intel Xeon).", "the change in the force constants, and the supercell's stability, 2 runs: 1 to 3 s each on 4 vCPUs (AMD EPYC)."]}